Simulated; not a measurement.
{"formula": "Cd3SeS2", "space_group": "Fdd2", "property": "point defect", "of": {"defect": "Dy on Cd's site", "site": ["Cd", "16b", 0.0003, 0.2462, 0]}, "method": {"name": "HSE06 supercell at one k-point, with the atoms held where r²SCAN+rVV10 left them after a search in PBEsol, and corrected for its size, with the 4f electrons of Dy held in the core, as many as Dy³⁺ has", "program": "VASP 6.6.1, with our DFT code for the band gap and the permittivities, and pydefect 0.10.1 for the correction", "known_error": "This sort of defect wasn't checked systematically, but donors' levels deeper than 0.1 eV were 0.3 eV from measured ones on average, and anion vacancies' 0.5 eV; any level at which the 4f shell of Dy gains or loses an electron is missing, and so is any charge that needs one."}, "notes": ["Only the nearest neighbours are listed, so longer bonds may be left out.", "A shallow level's depth isn't the hybrid's own, since the model takes its mass and permittivity from the study in r²SCAN.", "The remaining notes are on the crystal's structure and ground state.", "The gap in r²SCAN+rVV10 is typically 20 to 30% too narrow, by our tests."], "caution": "Some of these results are doubtful; see the notes after them.", "structure": {"cell": {"a": 8.391, "b": 25.18, "c": 11.857}, "sites": [["Cd", "16b", 0.0003, 0.2462, 0], ["Cd", "16b", 0.007, 0.0815, 0.5045], ["Cd", "16b", 0.0073, 0.4174, 0.5066], ["Se", "16b", 0.0007, 0.3317, 0.1283], ["S", "8a", 0, 0, 0.1292], ["S", "8a", 0, 0, 0.6293], ["S", "16b", 0.0004, 0.1656, 0.1284]], "relaxed_in": "r²SCAN+rVV10", "starting_structure": "a calculated one from the Alexandria database"}, "values": {"host_band_gap_eV": 1.89, "stable_charges": [1, 0], "transition_levels": [{"charges": "+1/0", "above_valence_band_eV": 1.87, "below_conduction_band_eV": 0.02, "kind": "shallow donor"}]}, "ground_state": {"method": "r²SCAN+rVV10", "program": "our DFT code", "energy_above_hull_meV_per_atom": 5, "magnetic_order": "none"}, "notes_on_the_results": {"notes": ["Charges from +1 to −1 were calculated, in a supercell of 72 atoms whose images lie 11.9 Å apart. There, at one mean-value k-point, away from Γ, VASP relaxed twelve defect structures with PBEsol, and then, with r²SCAN+rVV10, the best at each charge that the defect held. A relaxation stops, often at its first step in the second functional, once it is predicted to gain under 4 meV more in the first or 8 meV in the second, and that gain is counted. One that runs out of steps may have up to 50 meV left. The size correction (after Kumagai and Oba) uses a static permittivity of 9.3. Of three sites it is on the one that is lowest at a charge of +1, by 0.00 and 0.12 eV in PBEsol. Its other charges were started only there, and on another site its levels may differ.", "VASP then ran HSE06 on two of the defect's structures and on the perfect cell, with the atoms held. Those are the states that were stable in r²SCAN or might become so, and the hybrid hasn't tested any other charge. The valence-band top is the perfect cell's highest level, moved by r²SCAN's step from its k-point to the true top, and the gap of 1.9 eV is HSE06's by our DFT code.", "As the Fermi level rises through the gap, the defect's charge goes from +1 to 0. (+1/0) is shallow: no deeper state of its electron was found, and a hydrogen-like model with a calculated band mass of 0.14 free-electron masses binds it by roughly 0.023 eV. No negative state was found to be stable in the gap.", "Counting from the valence-band top, the study from r²SCAN+rVV10's energies, in the same gap, has (+1/0) shallow, about 0.023 eV from the conduction-band bottom by a hydrogen-like model.", "At a charge of +1, it has 3 S at 2.60 Å and 1 Se at 2.71 Å, where Cd had 3 S at 2.54 Å and 1 Se at 2.64 Å.", "In HSE06 some of the charge is in a band at a charge of 0, so that state is left out.", "The 4f electrons of Dy are held in the core, so any band edge, level or trapping that they would bring is left out. At a charge of −1 the extra electrons spread widely from each of the search's usual starting structures that settled in PBEsol, whose conduction band lies too low. So four distorted starting structures were relaxed again at a k-point where that band lies 0.69 eV higher. The lowest structure that kept those electrons localised gave no such state back at the usual k-point, with its atoms held. A DX centre isn't ruled out.", "These further numbers aren't settled. A state at a charge of 0 isn't counted, since some of the charge is in a band. If it is counted, then by HSE06's own states, at +1 and 0, (+1/0) lies 0.76 eV inside the conduction band. The energy of so spread an electron depends on the cell. At its one k-point, the perfect crystal's lowest empty level lies 0.99 eV above the conduction-band bottom, and the electron gains up to 0.07 eV by exchange with itself."]}, "run_times": {"this_property": ["Our DFT code, r²SCAN single point (24 atoms, 25 k-points): 76 s on 4 vCPUs (AMD EPYC).", "Our DFT code, r²SCAN single point (24 atoms, 75 k-points): 25 s on 16 vCPUs (AMD EPYC).", "Our DFT code, r²SCAN single point with band energies (24 atoms, 25 k-points, bands at 33 k-points): 31 s on 16 vCPUs (AMD EPYC).", "Our DFT code, r²SCAN single point with band energies (24 atoms, 25 k-points, bands at 4 k-points): 43 s on 4 vCPUs (AMD EPYC).", "Our DFT code, HSE06 single point (24 atoms, 32 k-points): 5.1 min on 32 vCPUs (AMD EPYC).", "Our DFT code, r²SCAN single point with band energies (24 atoms, 32 k-points, bands at 4 k-points): 32 s on 4 vCPUs (AMD EPYC).", "Our DFT code, r²SCAN DFPT Γ-point phonons, permittivity and Born charges with their ground state (24 atoms, 48 k-points, 160-point k-mesh for the density and further k-points of its own for the field's response): 8.0 min on 16 vCPUs (AMD EPYC).", "pydefect, finite-size charge corrections, 13 runs: 2 to 3 s each on 4 vCPUs, summing to 29 s.", "Its runs, timed or not, include those on the perfect crystal, and the semilocal search for the defect's structures."]}}